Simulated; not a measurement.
{"formula": "Sc2Co3Ru", "space_group": "R-3m", "property": "plasma frequency and Fermi velocity", "method": {"name": "r²SCAN", "program": "The DFT code and BoltzTraP2 26.3.1", "known_error": "In our tests on 28 metals, its plasma frequencies missed the measured ones by 13% in the median and were mostly too high, most of all in the magnets Fe and FeSn, at 1.7 and 2.6 times the measured."}, "notes": ["BoltzTraP2 interpolated the bands from 670 irreducible k-points. The sums over the Fermi surface are at 300 K, without spin–orbit coupling. The plasma frequency is Drude's, unscreened. All electrons are taken to have one mean free path λ, which isn't calculated. Correlations that make electrons heavier are left out.", "These are the figures of the magnetic order that is given, and can change much with that order.", "The remaining notes are on the crystal's structure and ground state.", "r²SCAN puts the magnetic metals Cr, Fe and Co too low in energy beside many of their compounds, so one that has been made can seem unstable, most of all where that element is among its competing phases.", "r²SCAN can give a metal moments that are too large, or that the real one lacks, and can choose the wrong order."], "caution": "The crystal's structure or ground state is in some doubt; see the notes after the results.", "values": {"plasma_frequency_eV": 3.71, "rms_fermi_velocity_1e5_m_per_s": 3.4, "resistivity_times_mean_free_path_1e-16_ohm_m2": 14.3, "lowest_plasma_frequency_eV": 3.35, "highest_plasma_frequency_eV": 4.33, "resistivity_times_mean_free_path_along_best_axis_1e-16_ohm_m2": 10.9, "resistivity_times_mean_free_path_along_worst_axis_1e-16_ohm_m2": 16.9, "spin_polarisation_of_current_percent": 21}, "structure": {"cell": {"a": 4.95, "c": 12.298}, "sites": [["Sc", "6c", 0, 0, 0.3748], ["Co", "9d", 0.5, 0, 0.5], ["Ru", "3a", 0, 0, 0]], "relaxed_in": "r²SCAN", "starting_structure": "a calculated one from the Alexandria database"}, "ground_state": {"method": "r²SCAN", "program": "dft", "energy_above_hull_meV_per_atom": 3, "magnetic_order": "ferromagnetic"}, "notes_on_the_results": {"notes": ["The plasma frequency is 3.35 eV in the ab plane and 4.33 along c, with a root mean square of 3.71.", "The resistivity times λ is 16.9 × 10⁻¹⁶ Ω m² in the ab plane and 10.9 along c, with a harmonic mean of 14.3.", "The mean plasma frequency is 2.88 eV for the majority spin and 2.33 eV for the minority spin, which add in squares. In these sums the two spins have 0.16 and 0.50 states per eV and atom, with root-mean-square velocities of 5.41 and 2.45 × 10⁵ m/s. With one relaxation time, the current's spin polarisation is 21%, in favour of the majority spin.", "The remaining notes are on the crystal's structure and ground state.", "The search of magnetic orders also led to another form, with space group C2/m and 14.52 Å³ per atom, which is 4 meV per atom lower.", "The ground state leaves out spin–orbit coupling, which is strong on Ru, and can change or remove the moments, and with them the order and any gap."]}, "run_times": {"this_property": ["r²SCAN single point with band energies, 5 runs (6 atoms, 1,024 k-points, spin-polarised): from 8 s (bands at 111 k-points) to 21 s (bands at 320 k-points) on 16 vCPUs, summing to 74 s.", "BoltzTraP2, band interpolation and Boltzmann transport, 3 runs (6 atoms, 15 bands): from 9 s (111 irreducible k-points) to 11 s (670 irreducible k-points) on 4 vCPUs (Intel Xeon), summing to 29 s.", "Together these used 22 vCPU-minutes."]}}